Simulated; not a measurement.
{"formula": "Ba3Zn4Sn2", "space_group": "C2/m", "property": "electric field gradients and quadrupole couplings", "method": {"name": "r²SCAN", "program": "dft", "known_error": "In our tests on 74 crystals, none a known magnet or with a U, 83 quadrupole couplings lay typically 10% from the measured ones, but small ones can be far off, and in four salts with nearly degenerate d orbitals Fe's Mössbauer splittings were mostly 1.6 to 3 times too large."}, "notes": ["The gradients are for atoms at rest. Vzz is the tensor's principal value of largest size. A coupling is the size of eQVzz/h, for the isotope's tabulated quadrupole moment Q (Stone, IAEA, INDC(NDS)-0833, 2021). A site's number counts its element's sites in the structure's order.", "Spin–orbit coupling is left out, which can move the gradients at and beside Sn. In our tests it moved some heavy elements' by next to nothing, and Bi's in Bi₂Se₃ by over half.", "The gradients are those of the magnetic state, whose order, uneven filling of the orbitals or slight distortion can give a site a gradient or an asymmetry that the structure's symmetry forbids. Where it makes a site's atoms differ, the largest is given. An NQR line leaves out the hyperfine field of that order, which would split it."], "caution": "Some of these results are doubtful; see the notes after them.", "structure": {"cell": {"a": 12.709, "b": 4.642, "c": 9.509, "beta": 99.33}, "sites": [["Ba", "2a", 0, 0, 0], ["Ba", "4i", 0.3349, 0, 0.334], ["Zn", "4i", 0.0533, 0, 0.3927], ["Zn", "4i", 0.2742, 0, 0.9464], ["Sn", "4i", 0.3879, 0, 0.7226]], "relaxed_in": "r²SCAN", "starting_structure": "a guess, made by putting other elements into a known structure and scaling its cell"}, "values": {"sites": {"Ba1": {"Vzz_1e21_V_per_m2": 5.78, "asymmetry": 0.65, "isotope": "137Ba", "quadrupole_coupling_size_MHz": 33.0, "highest_NQR_line_MHz": 17.6}, "Ba2": {"Vzz_1e21_V_per_m2": 5.26, "asymmetry": 0.99, "isotope": "137Ba", "quadrupole_coupling_size_MHz": 30.0, "highest_NQR_line_MHz": 17.3}, "Zn1": {"Vzz_1e21_V_per_m2": 10.7, "asymmetry": 0.02, "Vzz_axis": "at 90° to its shortest bond (to Zn)", "isotope": "67Zn", "quadrupole_coupling_size_MHz": 31.5, "highest_NQR_line_MHz": 9.44}, "Zn2": {"Vzz_1e21_V_per_m2": 6.62, "asymmetry": 0.4, "Vzz_axis": "at 88° to its shortest bond (to Zn)", "isotope": "67Zn", "quadrupole_coupling_size_MHz": 19.5, "highest_NQR_line_MHz": 5.69}, "Sn": {"Vzz_1e21_V_per_m2": -5.31, "asymmetry": 0.64}}}, "ground_state": {"method": "r²SCAN", "program": "dft", "energy_above_hull_meV_per_atom": 65, "magnetic_order": "ferromagnetic"}, "notes_on_the_results": {"notes": ["At Ba1, Ba2 and Sn, a coarser mesh of k-points may change the gradient by up to a quarter, or by 0.04 × 10²¹ V/m² where it is small.", "Where the asymmetry is near 1, Vzz's sign and axis say little.", "The remaining notes are on the crystal's structure and ground state.", "DFT often gives a metal weak moments that the real one lacks, so this one's may not be real."]}, "run_times": {"this_property": ["r²SCAN single point with electric field gradients, 2 runs (9 atoms, spin-polarised): 58 s (750 k-points) and 3.2 min (1,620 k-points) on 16 vCPUs (AMD EPYC)."]}}